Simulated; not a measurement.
{"formula": "Cu2WS4", "space_group": "I-42m", "property": "point defect", "of": {"defect": "interstitial Cu"}, "method": {"name": "r²SCAN+rVV10 supercell at one k-point, searched from several starting structures in PBEsol, corrected for its size, and set against HSE06's band edges", "program": "VASP 6.6.1, with our DFT code for the band edges and the permittivity, and pydefect 0.10.1 for the correction"}, "notes": ["Charges from +3 to −1 were calculated, in a supercell of 56 atoms whose images lie 10.8 Å apart. There, at one mean-value k-point, away from Γ, VASP relaxed nine defect structures with PBEsol, and then, with r²SCAN+rVV10, the best at each charge that the defect held. A relaxation stops, often at its first step in the second functional, once it is predicted to gain under 4 meV more in the first or 8 meV in the second, and that gain is counted. One that runs out of steps may have up to 50 meV left. The size correction (after Kumagai and Oba) uses a static permittivity of 5.0 to 7.5 by axis.", "Where Cu has a partly filled d or f shell, its levels are less sure, since r²SCAN misplaces such a shell.", "Each charge's spin was chosen at a k-point that splits degenerate levels, and in PBEsol unless another came close there, so a higher one may be the true one. Only its likeliest places were calculated, so a lower one may have been missed. Only the nearest neighbours are listed, so longer bonds may be left out.", "The remaining notes are on the crystal's structure and ground state.", "r²SCAN+rVV10 puts Cu's and Ag's filled d levels too high, so such a compound's gap is typically 0.6 to 1.1 eV too narrow, and can close."], "caution": "Some of these results are doubtful; see the notes after them.", "structure": {"cell": {"a": 5.393, "c": 10.119}, "sites": [["Cu", "4c", 0, 0.5, 0], ["W", "2a", 0, 0, 0], ["S", "8i", 0.239, 0.239, 0.1274]], "relaxed_in": "r²SCAN+rVV10", "starting_structure": "a measured one from the Crystallography Open Database"}, "values": {"host_band_gap_eV": 2.33, "stable_charges": [1, 0], "transition_levels": [{"charges": "+1/0", "above_valence_band_eV": 1.75, "below_conduction_band_eV": 0.58}], "formation_energy_with_fermi_level_at_valence_band_top_eV": {"+1": -0.3, "0": 1.45}, "formation_energy_with_fermi_level_in_mid_gap_eV": 0.86, "growth_for_these_energies": {"favours_the_defect": "most", "chemical_potentials_from_elements_at_0_K_eV": {"Cu": -0.17}, "in_equilibrium_with": ["the phases into which the crystal would decompose, in its place", "solid CuS from our own calculations", "solid Cu₃S₂ (structure by analogy)"]}, "opposite_growth": {"chemical_potentials_from_elements_at_0_K_eV": {"Cu": -0.52}, "in_equilibrium_with": ["the phases into which the crystal would decompose, in its place", "solid CuS from our own calculations", "solid CuS₂ from the Materials Project"], "adds_to_formation_energy_eV": 0.35}, "unpaired_electrons": {"+1": 0, "0": 1}, "capture_of_a_carrier": {"charge_before": 0, "captures": "hole", "zero_phonon_line_eV": 1.75, "relaxation_energy_eV": 0.03, "mean_phonon_energy_meV": null, "huang_rhys_factor": null, "classical_barrier_to_nonradiative_capture_eV": null, "emission_peak_if_radiative_eV": 1.72, "emission_width_at_300_K_eV": 0.09}}, "ground_state": {"method": "r²SCAN+rVV10", "program": "our DFT code", "energy_above_hull_meV_per_atom": 39, "magnetic_order": "none"}, "repeats": [{"of": "the study of a defect", "report": ["Where the record gives no value, any figure that this repeat has for it isn't a value either.", "With r²SCAN+rVV10, our DFT code recomputed the charge states that are stable or nearly so, on VASP's structures, with its own PAW files and elemental energies. The conditions of growth, the permittivity and HSE06's shift of the band edges weren't recomputed. Our DFT code's orbitals weren't examined, so VASP's runs decide which states count, and which of them move with a band edge. VASP's values are in brackets. Counting from the valence-band top, it has (+1/0) at 1.76 eV (1.75 eV). The defect's formation energy in mid-gap is 0.87 eV (0.86 eV), and its cost there from its element is 0.70 eV (0.69 eV), and its emission peaks at 1.74 eV (1.72 eV). The band is 0.09 eV wide (0.09 eV) at 300 K. The light is that of the transition that was picked from VASP's levels, and its relaxation is 0.03 eV (0.03 eV).", "VASP finds no acceptor level, and the states that our DFT code repeated give none.", "The repeat doesn't remove any doubt that the notes give."], "run_times": {"this_calculation": ["Our DFT code, r²SCAN+rVV10 single point, 6 runs (1 k-point): from 23 s (56 atoms) to 44 s (57 atoms, spin-polarised) on 4 vCPUs (AMD EPYC), summing to 2.8 min.", "pydefect, finite-size charge corrections, 4 runs: 2 s each on 4 vCPUs (AMD EPYC), summing to 8 s.", "Our DFT code, r²SCAN+rVV10 single point with band energies, 3 runs (7 atoms, 147 k-points): from 7 s (bands at 4 k-points) to 10 s (bands at 18 k-points) on 4 vCPUs (AMD EPYC), summing to 26 s.", "Together these used 14 vCPU-minutes."]}}], "notes_on_the_results": {"notes": ["Aligned by the mean electrostatic potential, HSE06's valence-band top lies 0.50 eV below r²SCAN+rVV10's, and its conduction-band bottom 0.23 eV above r²SCAN+rVV10's, whose gap is 1.60 eV with the supercell's settings. These values leave out spin–orbit coupling, which narrows the ground state's gap by 0.02 eV. Unless it is said below, a deep level stays put while those edges move, so its depth changes by that edge's shift.", "No negative state was found to be stable in the gap (though the crossing (0/−1) lies only 0.03 eV inside the conduction band).", "At a charge of +1, it has 3 S at 2.29 Å and 2 Cu at 2.57 Å. At a charge of 0, with one unpaired electron and 66% of the atoms' spin on three W, it has 3 S at 2.29 Å and 2 Cu at 2.57 Å.", "These energies put the crystal 39 meV per atom above its competing phases of other formulas, so it is taken as level with them, which narrows the chemical potentials' range or fixes them. From its element at 0 K, whatever else that would form, it costs 0.17 eV less.", "At a charge of 0 the defect can capture a hole from the valence-band top, which frees 1.75 eV. The atoms then move, by 0.7 amu^½ Å in mass-weighted distance, and give 0.03 eV to phonons, so the emission peaks at 1.72 eV. They relax too little within the cell for the phonons' energy to be told from noise, but by a classical estimate the band is 0.09 eV wide at half its height at 300 K. As it came, that energy is 39 meV, for a Huang–Rhys factor of 0.8, which is only for information. The two states' parabolas cross 25.2 eV up, which is the classical barrier to capture without light. Any error in HSE06's gap passes into these energies. This isn't the light of a transition within Cu's own d or f shells, which wasn't calculated. With so little relaxation the barrier can't be told from noise either. In our tests in GaN, this method's emission peaks were 0.15 to 0.9 eV too low.", "These numbers aren't settled, and are only for information. With the Fermi level at the valence-band top, the formation energy came out at 3.81 eV at a charge of −1.", "With the Fermi level less than 0.30 eV above the valence-band top its energy is below zero, so it would form until it had pushed the Fermi level back."], "on_the_method": {"known_error": "This sort of defect wasn't checked systematically, but donors' levels deeper than 0.1 eV were 0.4 eV from measured ones on average, and anion vacancies' 0.6 eV; formation energies were 0.5 eV off for Schottky and Frenkel pairs, nearly all in halides, and a like calculation of neutral oxygen vacancies was 0.8 eV off."}}, "run_times": {"this_property": ["Our DFT code, r²SCAN single point, 2 runs (7 atoms): 7 s (75 k-points) and 10 s (245 k-points) on 4 vCPUs (AMD EPYC).", "Our DFT code, r²SCAN single point with band energies, 3 runs (7 atoms, 75 k-points): from 9 s (bands at 12 k-points) to 14 s (bands at 63 k-points) on 4 vCPUs (AMD EPYC), summing to 34 s.", "Our DFT code, HSE06 single point with band energies (7 atoms, 75 k-points, bands at 5 k-points): 45 s on 16 vCPUs (AMD EPYC).", "Our DFT code, r²SCAN single point with band energies (7 atoms, 147 k-points, bands at 4 k-points): 9 s on 4 vCPUs (AMD EPYC).", "Our DFT code, r²SCAN DFPT Γ-point phonons, permittivity and Born charges with their ground state (7 atoms, 5×5×5 k-mesh, further k-points of its own for the field's response): 22 s on 16 vCPUs (AMD EPYC).", "pydefect, finite-size charge corrections, 15 runs: 2 to 3 s each on 4 vCPUs (AMD EPYC), summing to 32 s.", "Its runs, timed or not, include those on the perfect crystal, and any on an element, but not those behind its hull of competing phases."]}}